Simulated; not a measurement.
{"formula": "C12H12CaN2O8", "space_group": "P2_1/c", "property": "point defect", "of": {"defect": "Ca vacancy"}, "method": {"name": "r²SCAN+rVV10 supercell at one k-point, searched from several starting structures in PBEsol, corrected for its size, and set against HSE06's band edges", "program": "VASP 6.6.1, with our DFT code for the band edges and the permittivity, and pydefect 0.10.1 for the correction"}, "notes": ["Charges from +2 to −2 were calculated, in a supercell of 140 atoms whose images lie 11.2 Å apart. There, at one mean-value k-point, away from Γ, VASP relaxed 14 defect structures with PBEsol, and then, with r²SCAN+rVV10, the best at each charge that the defect held. A relaxation stops, often at its first step in the second functional, once it is predicted to gain under 4 meV more in the first or 8 meV in the second, and that gain is counted. One that runs out of steps may have up to 50 meV left. The size correction (after Kumagai and Oba) uses a static permittivity of 3.4 to 5.4 by axis.", "The remaining notes are on the crystal's structure and ground state.", "The gap in r²SCAN+rVV10 is typically 20 to 30% too narrow, by our tests."], "caution": "Some of these results are doubtful; see the notes after them.", "structure": {"cell": {"a": 7.77, "b": 9.825, "c": 8.766, "beta": 94.91}, "sites": [["Ca", "2a", 0, 0, 0], ["C", "4e", 0.0897, 0.2065, 0.3138], ["C", "4e", 0.1868, 0.5147, 0.9429], ["C", "4e", 0.1997, 0.1265, 0.4317], ["C", "4e", 0.2775, 0.5825, 0.0618], ["C", "4e", 0.3117, 0.194, 0.5384], ["C", "4e", 0.4025, 0.1232, 0.6541], ["O", "4e", 0.018, 0.1435, 0.2015], ["O", "4e", 0.0753, 0.1681, 0.8372], ["O", "4e", 0.2962, 0.5661, 0.5414], ["O", "4e", 0.4643, 0.5794, 0.2809], ["N", "4e", 0.3818, 0.5131, 0.1665], ["H", "4e", 0.1031, 0.5725, 0.8611], ["H", "4e", 0.2718, 0.6913, 0.0805], ["H", "4e", 0.3266, 0.1968, 0.0331], ["H", "4e", 0.3515, 0.5767, 0.4452], ["H", "4e", 0.38, 0.5162, 0.6113], ["H", "4e", 0.4903, 0.1707, 0.7405]], "relaxed_in": "r²SCAN+rVV10", "starting_structure": "a measured one from the Crystallography Open Database"}, "values": {"stable_charges": null, "transition_levels": null, "formation_energy_with_fermi_level_at_valence_band_top_eV": null, "formation_energy_with_fermi_level_in_mid_gap_eV": null}, "ground_state": {"method": "r²SCAN+rVV10", "program": "our DFT code", "energy_above_hull_meV_per_atom": 266, "magnetic_order": "none"}, "notes_on_the_results": {"notes": ["The band edges are HSE06's, by our DFT code, 3.9 eV apart. Aligned by the mean electrostatic potential, HSE06's valence-band top lies 0.49 eV below r²SCAN+rVV10's, and its conduction-band bottom 0.37 eV above r²SCAN+rVV10's, whose gap is 3.02 eV with the supercell's settings. Unless it is said below, a deep level stays put while those edges move, so its depth changes by that edge's shift.", "The defect's levels aren't settled, since at a charge of +2, +1 and −1 a run didn't finish or didn't settle, and at a charge of 0 the whole cell rearranged.", "The study goes on without counting those runs of the defect, so none of the numbers below is settled. That leaves no calculated state at a charge of +2 and +1, though one there may be stable. It may lie far lower, so any formation energy below may be far too high, and any charge beyond those that were calculated is a guess. As the Fermi level rises through the gap, the defect's charge goes from 0 to −1, then −2. (0/−1) lies 0.28 eV above the valence-band top and 3.60 eV below the conduction-band bottom. (−1/−2) lies 1.36 eV above the valence-band top and 2.53 eV below the conduction-band bottom. At a charge of 0 and −1 the hole has a wide orbital made of the band's own states, so that hole's energy is counted from the valence-band top, and moves with it from r²SCAN to HSE06. But one of the defect's orbitals is on the border between those that move with their band edge and those that don't, which leaves its donor level, its acceptor level, its deepest level (between 1.36 and 1.85 eV from the nearer band edge) and its level (−1/−2) unsettled.", "At a charge of 0, its 6 nearest O (at first 2.26 to 2.39 Å away) move by up to 0.5 Å outwards. At a charge of −1, with one unpaired electron and 59% of the atoms' spin on four O, its 6 nearest O (at first 2.26 to 2.39 Å away) move by up to 0.5 Å outwards. At a charge of −2, its 6 nearest O (at first 2.26 to 2.39 Å away) move by 0.2 to 0.5 Å outwards.", "Formation energy, not settled: 5.31 eV with the Fermi level in mid-gap (7.56 eV at the valence-band top and 1.42 eV at the conduction-band bottom), with a chemical potential, counted from the element at 0 K, of −5.25 eV for Ca, in equilibrium with elemental C, solid CaCO₃ from the Materials Project, solid CaCO₃·6H₂O from the Materials Project, solid (NH₄)₂CO₃·H₂O from OQMD and solid (NH₄)₄(CO₃)(HCO₃)₂·H₂O from the Materials Project. By these energies the crystal can't form from H₂, N₂ and O₂ at 1000 K and 1 bar (−0.71 eV for H, −1.03 eV for N and −1.10 eV for O), so, of the growths that its competing phases allow, the one that needs the least of those gases is taken, whether or not it is the best. Under the conditions that favour it least, it costs 0.47 eV more. These energies put the crystal 266 meV per atom above its competing phases of other formulas, so it is taken as level with them, which narrows the chemical potentials' range or fixes them.", "At a charge of −1 the defect can capture an electron from the conduction-band bottom, which frees 2.53 eV. Its luminescence isn't settled, since its level (−1/−2) turns on whether one of its orbitals moves with a band edge, which is in doubt, so these numbers are only for information. The atoms then move, by 2.5 amu^½ Å in mass-weighted distance, and give 0.30 eV to phonons, so the emission peaks at 2.22 eV. Of that relaxation, 0.19 eV is the correction for the cell's size, mostly for the ions' polarisation beyond it. The motion and its forces are only those within the cell. By the forces that set off that motion, the phonons' mean energy is 117 meV, and so the Huang–Rhys factor is 2.6. That makes the band 0.44 eV wide at half its height in the cold, and 0.45 eV at 300 K. The two states' parabolas cross 4.1 eV up, which is the classical barrier to capture without light. Any error in HSE06's gap passes into these energies.", "At a charge of +2, +1, 0 and −1 at least one starting structure didn't settle, or rearranged the whole cell, and is left out.", "These further numbers aren't settled. Another state at a charge of 0 isn't counted, since the whole cell rearranged. If it is counted, then by r²SCAN+rVV10's own states, at 0, −1 and −2, (0/−1) lies 0.55 eV above the valence-band top. A carrier in a wide orbital is counted from its band edge there, and moves with it from r²SCAN to HSE06. The energy of so spread a hole depends on the cell. At its one k-point, the perfect crystal's highest filled level lies 0.06 eV below the valence-band top."], "on_the_method": {"known_error": "This sort of defect wasn't checked systematically, but donors' levels deeper than 0.1 eV were 0.4 eV from measured ones on average, and anion vacancies' 0.6 eV; formation energies were 0.5 eV off for Schottky and Frenkel pairs, nearly all in halides, and a like calculation of neutral oxygen vacancies was 0.8 eV off."}}, "run_times": {"this_property": ["Our DFT code, r²SCAN single point, 2 runs (70 atoms): 8 s (16 k-points) and 21 s (60 k-points) on 16 vCPUs (AMD EPYC).", "Our DFT code, r²SCAN single point with band energies, 4 runs (70 atoms): from 15 s (16 k-points, bands at 26 k-points) to 30 s (16 k-points, bands at 69 k-points) on 16 vCPUs, summing to 82 s.", "Our DFT code, HSE06 single point with band energies (70 atoms, 8 k-points, bands at 3 k-points): 2.9 min on 32 vCPUs (Intel Xeon).", "Our DFT code, r²SCAN DFPT Γ-point phonons, permittivity and Born charges with their ground state (70 atoms, 16 k-points, further k-points of its own for the field's response): 5.0 min on 16 vCPUs (Intel Xeon).", "pydefect, finite-size charge corrections, 11 runs: 2 to 4 s each on 4 vCPUs, summing to 26 s.", "Its runs, timed or not, include those on the perfect crystal, and any on an element, but not those behind its hull of competing phases."]}}